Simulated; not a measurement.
{"formula": "Pd3S", "space_group": "Cmcm", "property": "vacancy", "of": {"defect": "Pd vacancy", "site": ["Pd", "8g", 0.1942, 0.3451, 0.25], "charge": 0}, "method": {"name": "r²SCAN supercell, relaxed in a fixed cell", "program": "dft", "known_error": "In 25 pure metals the vacancy's energy was 0.3 eV from the measured one on average and up to 1.1 eV off; no alloy or metallic compound was checked, and of magnetic compounds only two oxides, whose O vacancies were 0.3 and 0.9 eV too high."}, "notes": ["It is in a supercell of 64 atoms that repeats every 10.7 Å.", "In the compound the chemical potential of Pd is at most its element's, and wherever it is lower, the vacancy costs less by as much.", "An element's sites are numbered in the order in which the structure lists them."], "values": {"formation_energy_with_its_atom_put_in_its_element_eV": 0.54, "the_same_with_no_atom_moved_eV": 0.6, "element_as": "fcc Pd (space group Fm-3m, ferromagnetic in r²SCAN, unlike the real metal; the moments lower it by about 10 meV per atom)", "change_of_net_moment_muB": 0.0}, "structure": {"cell": {"a": 7.357, "b": 5.353, "c": 6.41}, "sites": [["Pd", "4a", 0, 0, 0], ["Pd", "8g", 0.1942, 0.3451, 0.25], ["S", "4c", 0, 0.6918, 0.25]], "relaxed_in": "r²SCAN", "starting_structure": "a calculated one from the Materials Project"}, "ground_state": {"method": "r²SCAN", "program": "dft", "energy_above_hull_meV_per_atom": 0, "magnetic_order": "none"}, "notes_on_the_results": {"notes": ["Of the sites that DFT relaxed, the cheapest is Pd2.", "Relaxing moves the nearest atoms: 2 S by under 0.01 Å on average; 2 Pd by 0.07 Å inwards on average.", "A learned potential (PET-OMat) gave DFT its first guesses. It finds the crystal itself ready to distort, which may be its own error, so it didn't look for other minima, and one may be lower. Also relaxed: Pd1, 0.75 eV higher (its largest move is Pd's 0.26 Å and its shortest new contact is Pd–Pd at 3.14 Å)."]}, "run_times": {"this_property": ["The learned potential PET-OMat, relaxations of a supercell with a vacancy (63 atoms, 2 defect positions): 26 s on 16 vCPUs (AMD EPYC).", "r²SCAN relaxation in a fixed cell, 3 runs (3×3×3 k-mesh, 4 steps): from 43 s to 92 s (both of those: 63 atoms) on 16 vCPUs (AMD EPYC), summing to 3.4 min.", "r²SCAN single point, 8 runs: from 7 s (8 atoms, 1,152 k-points) to 3.3 min (63 atoms, 144 k-points) on 16 vCPUs (AMD EPYC), summing to 9.9 min.", "r²SCAN single point (8 atoms, 216 k-points): 6 s on 4 vCPUs (AMD EPYC).", "Together these used 3.7 vCPU-hours.", "Its runs, timed or not, include those on the perfect crystal, but not any shared ones behind its element's energy."]}}